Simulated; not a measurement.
{"formula": "BaSbSe3", "space_group": "P2_1/c", "property": "orbital make-up of the electronic states", "method": {"name": "r²SCAN+rVV10, with Löwdin's projections of the states", "program": "our DFT code", "known_error": "In our tests on 61 crystals, our DFT code and VASP agreed within 0.05 eV on a centre and 1 point on a share nine times in ten, but another choice of orbitals often changes a share by 10 to 60% of itself, and typically moves a centre by 0.1 eV, or by 0.3 for an early metal's d and 0.7 for a metal's p."}, "notes": ["Our DFT code projects the states on free atoms' orbitals, made orthogonal by Löwdin's method, and our own script averages over energy, so counts and shares are approximate.", "A shell's centre is the mean energy of the middle 80% of its filled states, over all its element's atoms, and its marks are the means around their 10% and 90% points. Its count includes its share of the bonds, so a formally empty shell has one too.", "Energies are from the Fermi level, and states are counted down to −17 eV. A shell may have gaps between its marks, so its centre is a mean and needn't be a level. Weight in a distant band can pull a mark far out, and the centre too.", "Densities of states are of both spins, and are converged to about 5%, except beside narrow peaks and in dips. Those at the Fermi level are averaged over about 0.1 eV, so beside a steep edge they take in its tail.", "The rest of the states lies in shells that aren't named, such as most elements' outer s, or in no orbital, as between the atoms. Most metals' empty p shells aren't projected on, so their neighbours' counts and shares take in part of that weight.", "The empty d shell of Ba is projected on for the shares, and not for the counts.", "The d shell of Ba is wide enough to take in part of the neighbours' states, so its weight at the Fermi level can be too high.", "These states are calculated without spin–orbit coupling, which would split Ba 5p, Sb 5p and Se 4p."], "caution": "The crystal's structure or ground state is in some doubt; see the notes after the results.", "structure": {"cell": {"a": 9.231, "b": 6.761, "c": 11.444, "beta": 121.85}, "sites": [["Ba", "4e", 0.1349, 0.2296, 0.1607], ["Sb", "4e", 0.414, 0.749, 0.404], ["Se", "4e", 0.0857, 0.7027, 0.1909], ["Se", "4e", 0.27, 0.0876, 0.4718], ["Se", "4e", 0.4483, 0.5933, 0.6271]], "relaxed_in": "r²SCAN+rVV10", "starting_structure": "a calculated one from the Alexandria database"}, "values": {"filled_shells": {"Ba 5p": {"electrons_per_atom": 6.0, "centre_eV": -13.36, "lower_mark_eV": -14.0, "upper_mark_eV": -12.5}, "Sb 5s": {"electrons_per_atom": 1.8, "centre_eV": -9.32, "lower_mark_eV": -14.1, "upper_mark_eV": -2.5}, "Sb 5p": {"electrons_per_atom": 2.6, "centre_eV": null, "lower_mark_eV": null, "upper_mark_eV": -2.1}, "Se 4p": {"electrons_per_atom": 4.7, "centre_eV": -2.71, "lower_mark_eV": -5.6, "upper_mark_eV": -1.2}}, "states_at_the_fermi_level_per_eV_per_atom": 0.055, "mean_states_per_eV_per_atom_in_ranges_from_the_fermi_level": {"−1.5 to 0 eV": 0.38, "−0.3 to 0 eV": 0.12, "0 to 0.3 eV": 0.14, "0 to 1.5 eV": 0.2}, "shares_at_the_fermi_level_percent": {"Se 4p": 68, "Sb 5s": 13, "Sb 5p": 9, "Ba 5d": 4, "the rest": 6}, "states_at_the_fermi_level_per_eV_per_atom_of_its_element": {"Ba 5d": 0.012, "Sb 5s": 0.036, "Sb 5p": 0.026, "Se 4p": 0.062}}, "ground_state": {"method": "r²SCAN+rVV10", "program": "our DFT code", "energy_above_hull_meV_per_atom": 106, "magnetic_order": "none"}, "notes_on_the_results": {"notes": ["Part of Sb 5p lies far down, among the s bands, which pull its lower mark down to −12.6 eV, and can pull its centre too, which comes out at −4.95 eV, so neither is given as a value.", "Within 1.5 eV of the Fermi level the density of states, per eV and atom and averaged over about 0.1 eV, is highest (1.11) at −1.40 eV. Within 1.5 eV of the Fermi level it is lowest (0.046) at −0.05 eV.", "The remaining notes are on the crystal's structure and ground state.", "Another structure of this formula, one from Alexandria in space group P2_12_12_1, lies 102 meV per atom below the crystal.", "The ground state's bands, in r²SCAN+rVV10, touch or overlap only slightly, and that functional can close a real gap."]}, "run_times": {"this_property": ["Our DFT code, r²SCAN+rVV10 single point with density of states, 2 runs (20 atoms, 60 k-points, 560-point k-mesh for the density of states): 67 to 69 s each on 16 vCPUs (AMD EPYC).", "Of these, the runs added for the analysis of the shells (methods run: r²SCAN+rVV10) used 18 vCPU-minutes.", "Of these, the runs added for the analysis of the Fermi level (methods run: r²SCAN+rVV10) used 18 vCPU-minutes.", "A calculation may also rest on runs that weren't added for it."]}}